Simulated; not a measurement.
{"formula": "Sm3Rh4Sn13", "space_group": "Pm-3n", "property": "orbital make-up of the electronic states", "method": {"name": "r²SCAN, with Löwdin's projections of the states", "program": "our DFT code", "known_error": "In our tests on 61 crystals, our DFT code and VASP agreed within 0.05 eV on a centre and 1 point on a share nine times in ten, but another choice of orbitals often changes a share by 10 to 60% of itself, and typically moves a centre by 0.1 eV, or by 0.3 for an early metal's d and 0.7 for a metal's p."}, "notes": ["Our DFT code projects the states on free atoms' orbitals, made orthogonal by Löwdin's method, and our own script averages over energy, so counts and shares are approximate.", "A shell's centre is the mean energy of the middle 80% of its filled states, over all its element's atoms, and its marks are the means around their 10% and 90% points. Its count includes its share of the bonds, so a formally empty shell has one too.", "Energies are from the Fermi level, and states are counted down to −12 eV, or −17 for Sm 5d, Sn 5s and Sn 5p. A shell may have gaps between its marks, so its centre is a mean and needn't be a level. Weight in a distant band can pull a mark far out, and the centre too.", "Densities of states are of both spins, and are converged to about 5%, except beside narrow peaks and in dips. Those at the Fermi level are averaged over about 0.1 eV, so beside a steep edge they take in its tail.", "The rest of the states lies in shells that aren't named, such as most elements' outer s, or in no orbital, as between the atoms. Most metals' empty p shells aren't projected on, so their neighbours' counts and shares take in part of that weight.", "The d shell of Sm is wide enough to take in part of the neighbours' states, so its weight in the filled states and at the Fermi level can be too high.", "These states are calculated without spin–orbit coupling, which would split Sn 5p.", "The remaining notes are on the crystal's structure and ground state.", "Sm is calculated as trivalent, with its 4f electrons held in the core, so their moment and levels are left out. Its PAW file is pslibrary's, regenerated with an added f projector that was set by agreement with VASP.", "The ground state's values with spin–orbit coupling are our DFT code's without it, plus the changes that VASP finds in r²SCAN, since our DFT code can't add it with our PAW files that hold 4f electrons in the core."], "structure": {"cell": {"a": 9.714}, "sites": [["Sm", "6c", 0.25, 0, 0.5], ["Rh", "8e", 0.25, 0.25, 0.25], ["Sn", "2a", 0, 0, 0], ["Sn", "24k", 0, 0.1532, 0.3076]], "relaxed_in": "r²SCAN", "starting_structure": "a measured one from the Crystallography Open Database"}, "values": {"filled_shells": {"Sm 5d": {"electrons_per_atom": 2.2, "centre_eV": -2.82, "lower_mark_eV": -7.6, "upper_mark_eV": -0.5}, "Rh 4d": {"electrons_per_atom": 8.5, "centre_eV": -3.0, "lower_mark_eV": -4.7, "upper_mark_eV": -1.5}, "Sn 5s": {"electrons_per_atom": 1.5, "centre_eV": -7.41, "lower_mark_eV": -10.0, "upper_mark_eV": -2.6}, "Sn 5p": {"electrons_per_atom": 2.5, "centre_eV": -3.3, "lower_mark_eV": -7.8, "upper_mark_eV": -0.8}}, "states_at_the_fermi_level_per_eV_per_atom": 0.32, "mean_states_per_eV_per_atom_in_ranges_from_the_fermi_level": {"−1.5 to 0 eV": 0.45, "−0.3 to 0 eV": 0.39, "0 to 0.3 eV": 0.27, "0 to 1.5 eV": 0.48}, "shares_at_the_fermi_level_percent": {"Sn 5p": 53, "Sm 5d": 19, "Rh 4d": 13, "Sn 5s": 9, "the rest": 6}, "states_at_the_fermi_level_per_eV_per_atom_of_its_element": {"Sm 5d": 0.4, "Rh 4d": 0.21, "Sn 5s": 0.042, "Sn 5p": 0.26}}, "ground_state": {"method": "r²SCAN", "program": "our DFT code", "energy_above_hull_meV_per_atom": 0, "magnetic_order_without_4f_moments": "none"}, "notes_on_the_results": {"notes": ["Within 1.5 eV of the Fermi level the density of states, per eV and atom and averaged over about 0.1 eV, is highest (0.77) at −1.40 eV. Within 1.5 eV of the Fermi level it is lowest (0.22) at +0.20 eV."]}, "run_times": {"this_property": ["Our DFT code, r²SCAN single point with density of states (40 atoms, 4×4×4 k-mesh, 7×7×7 k-mesh for the density of states): 85 s on 16 vCPUs (Intel Xeon)."]}}